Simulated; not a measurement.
{"formula": "CaSe", "space_group": "Fm-3m", "property": "surface energy and band edges", "of": {"face": "(1 1 0)", "termination": "half a plane of CaSe, with CaSe at 2.09 Å beneath it as cut"}, "method": {"name": "r²SCAN+rVV10 on a slab, with HSE06 for the band edges that are marked so", "program": "dft", "known_error": "In our tests on ten faces, ionisation energies were on average 0.4 eV off in HSE06 and 0.8 in r²SCAN, and up to 1.1 and 1.7 too low (MgO), and seven faces' affinities 0.3 and 0.4 eV off on average, and up to 0.9 and 1.2; the surface energy is untested."}, "notes": ["The cut leaves half of one plane on each side, and a face that ends in a whole plane can have very different values.", "The cut breaks 16.2 Ca–Se (2.95 Å) bonds per nm², for the two new faces together.", "The slab is bare and stoichiometric. A learned potential (PET-OMat) chose its cut and starting positions, from which r²SCAN+rVV10 relaxed it, with its middle held. A reconstruction may have been missed.", "The remaining notes are on the crystal's structure and ground state.", "The gap in r²SCAN+rVV10 is typically 20 to 30% too narrow, by our tests."], "structure": {"cell": {"a": 5.908}, "sites": [["Ca", "4a", 0, 0, 0], ["Se", "4b", 0.5, 0.5, 0.5]], "relaxed_in": "r²SCAN+rVV10", "starting_structure": "a measured one from the Crystallography Open Database", "slab": {"atoms": 40, "thickness_A": 20.9, "surface_cell": {"a": 5.91, "b": 8.36, "gamma": 90.0}}}, "values": {"surface_energy_J_per_m2": 0.84, "ionisation_energy_eV": 5.0, "electron_affinity_eV": 2.55, "ionisation_energy_hse06_eV": 5.25, "electron_affinity_hse06_eV": 2.29, "gap_at_face_eV": 2.45, "tensile_surface_stress_averaged_over_directions_N_per_m": 0.5, "outer_atoms_move_out_from_slab_middle_A": {"Ca": -0.24, "Se": -0.01}}, "measured": ["Measured on CaSe (Fm-3m): electron affinity 2.32 eV (temperature dependence of conductivity and thermionic emission)."], "ground_state": {"method": "r²SCAN+rVV10", "program": "dft", "energy_above_hull_meV_per_atom": 0, "magnetic_order": "none"}, "notes_on_the_results": {"notes": ["Another cut of this face gives 1.03 J/m²."]}, "run_times": {"this_property": ["The learned potential PET-OMat, first guess at the structure, which DFT may not use (2 atoms): 11 s on 4 vCPUs (AMD EPYC).", "The learned potential PET-OMat, screening and relaxations of candidate slabs, 3 runs (at most 128 atoms): from 19 s (1 face) to 71 s (7 faces) on 16 vCPUs (AMD EPYC), summing to 2.0 min.", "r²SCAN+rVV10 relaxation in a fixed cell, 3 runs (cell with vacuum): from 7 s (10 atoms, 16 k-points, 3 steps) to 16 s (14 atoms, 12 k-points, 5 steps) on 4 vCPUs (AMD EPYC), summing to 31 s.", "r²SCAN+rVV10 relaxation in a fixed cell, 7 runs (cell with vacuum): from 15 s (20 atoms, 12 k-points, 5 steps) to 77 s (64 atoms, 6 k-points, 4 steps) on 16 vCPUs, summing to 4.3 min.", "r²SCAN+rVV10 single point, 13 runs: from 3 s (2 atoms, 225 k-points) to 20 s (20 atoms, 20 k-points, cell with vacuum) on 4 vCPUs, summing to 1.8 min.", "r²SCAN+rVV10 single point, 7 runs (cell with vacuum): from 17 s (24 atoms, 16 k-points) to 83 s (64 atoms, 8 k-points) on 16 vCPUs (Intel Xeon), summing to 4.2 min.", "r²SCAN+rVV10 single point with band energies, 5 runs (cell with vacuum): from 14 s (14 atoms, 25 k-points, bands at 23 k-points) to 3.9 min (64 atoms, 8 k-points, bands at 18 k-points) on 16 vCPUs (Intel Xeon), summing to 8.3 min.", "r²SCAN+rVV10 single point with band energies, 2 runs (2 atoms, bands at 1 k-point): 3 s (6×6×6 k-mesh) and 3 s (5×5×5 k-mesh) on 4 vCPUs (AMD EPYC).", "HSE06 single point, 6 runs: from 6 s (2 atoms, 6×6×6 k-mesh) to 5.0 min (48 atoms, 3 k-points, cell with vacuum) on 16 vCPUs, summing to 7.4 min.", "Together these used 7.2 vCPU-hours.", "These runs were for 5 cuts of its faces together."]}}